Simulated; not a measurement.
{"property": "capture of carriers at a defect's level", "host": "α-quartz SiO₂", "formula": "SiO2", "space_group": "P3_221", "defect": "As on a site of Si next to S on a site of O", "symbol": "As_Si–S_O", "level": "(0/-1)", "method": "Every value is calculated by DFT, and not measured, in our plane-wave PAW DFT code. Each is under its method's name: the screened hybrid HSE06; DD-r²SCAN, which is r²SCAN with a share of 1/ε∞ = 0.417 of unscreened exact exchange; the middle-range hybrid HISS; or plain r²SCAN, whose gap is too narrow. The cell has 144 sites, on r²SCAN's lattice, with one mean-value k-point and smooth cutoffs centred on 510 eV (HSE06 and HISS) and 540 eV (DD-r²SCAN and r²SCAN). Each charge's start came from a search of many sites, shapes and spins in r²SCAN and HSE06, on an earlier build. HSE06 relaxed those starts. To find two states that a downhill path joins, one charge's structure is then given the other charge and relaxed. Each method relaxed both states at those spins, and followed each along the line through the minima, with closed shells kept unpolarised. Lower electronic states were searched for at both minima's structures, and not at the other points. The points take a looser SCF tolerance than the default, which moved a test's energy by under 0.2 meV. Where the carrier leaves its orbital on the defect, the difference of the two curves is extended as a straight line. Levels have Kumagai and Oba's correction (Phys. Rev. B 89, 195205), and count from that method's own band edges. The ions beyond the cell are added, as a second vibration that a point charge displaces, to the relaxation energies, Huang–Rhys factors, light, barriers and cross-sections. Cross-sections follow Alkauskas, Yan and Van de Walle (Phys. Rev. B 90, 075202), on each method's anharmonic curves. All take HSE06's electron–phonon coupling with the bands within 26 meV of the edge, uncorrected for the cell's charge, and a point charge's Sommerfeld factor at HSE06's harmonic mean mass. That analysis is by our own code. There is no spin–orbit coupling, dispersion term, vibrational entropy or narrowing of the gap by vibrations.", "lab_check": {"result": "This kind missed most of the marks that were set before it was compared with measurements. Only its levels passed. The figures are HSE06's, mostly for Si, Ge and GaN, and no gate oxide or silicon nitride was checked.", "levels": "Passed in HSE06 and DD-r²SCAN, and missed in the other two. 55 of 57 were found, and missed by 0.13 eV on average (10% of the gap), and by up to 0.67. DD-r²SCAN's missed by 0.13, HISS's by 0.18 and r²SCAN's by 0.28. Differences within a host missed by 0.14 eV, which is 90% of their mean size, though those over 0.2 eV had the right sign in 93% of pairs. The only three in oxides (Ga₂O₃ and ZnO) were all about 0.4 eV too shallow (34 to 71% of their depth). HSE06's gaps of GaN and AlN are 8% too narrow, and the other hybrids' 5 to 16% too wide. Oxides' gaps may be further off.", "relaxation_energies": "Missed. 20 were too large by 0.17 eV on average (53% of the measured mean), as an offset and not a factor, and the other hybrids' were larger still. In GaN about 0.07 eV of that comes from how the measured ones are defined. Changes within a host were good to 28%, and those over 0.1 eV had the right sign in 96% of pairs. Ten phonon energies were 37% too low, largely as they leave out the ions beyond the cell.", "light": "Missed. All 16 energies were too low, by 0.45 eV on average (17%; DD-r²SCAN's missed by 12% and HISS's by 11%) and by up to 1.3 in ZnO, though changes over 0.2 eV within a host all had the right sign. Ten widths in GaN were within 11% on average, but their order was unreliable.", "cross_sections": "Missed badly. 30 of 44 got a value. The 16 that release under three times their relaxation energy were off by a median factor of 10, and by up to 10⁵. The other 14 were off by a median factor of about 6,000, and by up to 10¹⁰ or more, nearly all too low, as were all 7 at attractive centres.", "barriers": "Missed. The cross-sections' own had a value for only 11, which missed by 0.02 eV on average, or as much as their size. Of the 16 classical barriers on the curves, 8 were under 0.1 eV, and the rest were 0.12 to 2.3 eV. So a high barrier or a small cross-section here doesn't show that the real capture is slow."}, "known_error": "A random sample, of 69 levels of 25 defects, was repeated in HSE06 in a cell about twice as large, at one k-point. In gaps over 2 eV the levels moved by 0.3% of the gap on average, the relaxation energies by 1.5% of their mean and the barriers by 5% of theirs. In narrower gaps those were 1.3%, 7% and 27%, the last mostly in a few cases. Cross-sections typically moved under twofold, but at worst by over 10⁵ (in Ge). By the later, fuller set of those repeats, about one in nine distances between the minima, and one in seven Huang–Rhys factors, moved by 10% or more. Searching 26 crossings in all coordinates changed their barriers by about 20% of their mean, and lowered 5 by over 0.1 eV. In a small cell, VASP's HSE06 repeated 172 sums of the two relaxation energies to 0.3% of their mean in the wider gaps, and to 0.5% in the narrower. In one more it ended in another electronic state, and was 55% higher. A barrier that rests on an extended curve is rough. Searching 61 defects again, with three times the random moves, found a lower state at 7 of their 183 stable charges (4%).", "definitions": "Q is the mass-weighted distance along the straight line from the higher charge's minimum (x = 0) to the lower's (x = 1). A charge's relaxation energy is its energy at the other's structure above its own minimum. Its phonon energy is from the cell's curvature along Q about that minimum, and its Huang–Rhys factor counts the phonons in its relaxation. A barrier on the curves is the least classical energy at which the two states meet, with the carrier at its band's edge. Tunnelling or a crossing off the line can make a real activation energy far lower, and a repulsive centre's field adds to it. Marcus's is (released − λ)²/4λ, for the mean relaxation energy λ, where the two are within twofold. A capture is inverted if it releases more than the final charge's relaxation energy. Light's energies are vertical ones, between the level and that band's edge. They're given where they lie in the gap and both charges keep the carrier on the defect, and don't show that it glows. A width is at half height, for a Gaussian. It takes one vibration along the line for all those in the cell, and so is narrower than they would give wherever soft and stiff ones both take part. A cross-section is for direct capture by many phonons alone, into one final structure, and is the coefficient over √(3kT/m), with the density-of-states mass. It leaves out capture through excited or hydrogen-like states, other vibrations, Auger capture and light, so a real one can be far larger. The carrier is taken to be in its band, though many oxides trap holes by themselves. A host's atom between the sites, with an empty site beside it, has sometimes just swung aside by about 1 Å, with its bonds whole. A small v is a vacancy.", "notes_with_values_in_HSE06_unless_they_name_another_method": ["Some of these results are doubtful; see the notes after them."], "band_gap_eV": {"HSE06": 7.82, "DD-r²SCAN": 10.58, "HISS": 8.97, "r²SCAN": 6.61}, "level_above_valence_band_eV": {"HSE06": 4.64, "DD-r²SCAN": 6.43, "HISS": 5.37, "r²SCAN": 3.77}, "distance_between_the_minima_u½Å": {"HSE06": 5.09, "DD-r²SCAN": 5.18, "HISS": 5.28, "r²SCAN": 5.33}, "longest_move_of_an_atom_Å": {"HSE06": 0.49, "DD-r²SCAN": 0.49, "HISS": 0.5, "r²SCAN": 0.52}, "part_of_each_relaxation_energy_from_ions_beyond_the_cell_eV": 0.33, "states": [{"charge": 0, "net_spin_μB": 1, "structure_in_HSE06": "One As lies on a 4-fold site of Si, with 3 O at 1.74 to 1.79 Å and 1 S at 2.34 Å. One S lies 0.89 Å from a 2-fold site of O, with 1 Si at 2.07 Å and 1 As at 2.34 Å. Those two atoms are 2.34 Å apart.", "relaxation_energy_eV": {"HSE06": 1.28, "DD-r²SCAN": 1.32, "HISS": 1.3, "r²SCAN": 1.25}, "phonon_energy_meV": {"HSE06": 20, "DD-r²SCAN": 21, "HISS": 20, "r²SCAN": 19}, "Huang_Rhys_factor": {"HSE06": 50.0, "DD-r²SCAN": 51.0, "HISS": 51.0, "r²SCAN": 51.0}}, {"charge": -1, "net_spin_μB": 0, "structure_in_HSE06": "One O lies between the sites, with 2 Si at 1.59 to 1.62 Å. One As lies 0.38 Å from a 4-fold site of Si, with 3 O at 1.79 to 1.85 Å and 1 S at 2.66 Å. One S lies between the sites, with 1 Si at 2.01 Å and 1 As at 2.66 Å. A 2-fold site of O is empty, 3.42 Å from the O, 1.52 Å from the As and 1.23 Å from the S. A 2-fold site of O is empty, 1.17 Å from the O, 4.08 Å from the As and 1.88 Å from the S. The two empty sites are 2.62 Å apart.", "relaxation_energy_eV": {"HSE06": 1.51, "DD-r²SCAN": 1.65, "HISS": 1.61, "r²SCAN": 1.47}, "phonon_energy_meV": {"HSE06": 21, "DD-r²SCAN": 21, "HISS": 21, "r²SCAN": 20}, "Huang_Rhys_factor": {"HSE06": 60.0, "DD-r²SCAN": 65.0, "HISS": 65.0, "r²SCAN": 61.0}}], "electron_capture": {"reaction": "As_Si–S_O(0) + e⁻ → As_Si–S_O(-1)", "centre": "neutral", "energy_released_eV": {"HSE06": 3.18, "DD-r²SCAN": 4.15, "HISS": 3.61, "r²SCAN": 2.84}, "Marcus's_barrier_eV": {"HSE06": 0.57, "DD-r²SCAN": 1.19, "HISS": 0.79, "r²SCAN": 0.4}, "emitted_light_eV": {"HSE06": 1.66, "DD-r²SCAN": 2.5, "HISS": 1.99, "r²SCAN": 1.37}, "its_width_at_0_K_eV": {"HSE06": 0.6, "DD-r²SCAN": 0.62, "HISS": 0.61, "r²SCAN": 0.58}, "absorbed_light_that_frees_the_carrier_eV": {"HSE06": 4.46, "DD-r²SCAN": 5.47, "HISS": 4.91, "r²SCAN": 4.08}, "direct_multiphonon_cross_section_at_300_K_cm²": {"HSE06": 1.6e-19, "DD-r²SCAN": 1e-23, "HISS": 5.9e-21, "r²SCAN": 2.9e-18}, "its_range_among_the_hybrids_in_decades": 4.2, "in_HSE06": {"coupling_eV_per_u½Å": 0.013, "coupling_taken_at": "As_Si–S_O(-1)", "Sommerfeld_factor_at_300_K": 1.0, "coefficient_at_300_K_cm³_per_s": 2.7e-12, "cross_section_cm²": {"150 K": 3.8e-20, "450 K": 6.4e-19}, "its_activation_energy_near_300_K_eV": 0.08}}, "hole_capture": {"reaction": "As_Si–S_O(-1) + h⁺ → As_Si–S_O(0)", "centre": "attractive", "energy_released_eV": {"HSE06": 4.64, "DD-r²SCAN": 6.43, "HISS": 5.37, "r²SCAN": 3.77}, "barrier_rests_on_an_extended_curve_in": "HSE06, DD-r²SCAN and HISS", "barrier_on_the_curves_eV": {"HSE06": "over 2.5", "DD-r²SCAN": "over 2.5", "HISS": "over 2.5", "r²SCAN": "not found, as too few points count"}, "Marcus's_barrier_eV": {"HSE06": 1.89, "DD-r²SCAN": "over 2.5", "HISS": "over 2.5", "r²SCAN": 1.07}, "emitted_light_eV": {"HSE06": 3.37, "DD-r²SCAN": 5.11, "HISS": 4.06, "r²SCAN": 2.52}, "its_width_at_0_K_eV": {"HSE06": 0.55, "DD-r²SCAN": 0.54, "HISS": 0.54, "r²SCAN": 0.54}, "absorbed_light_that_frees_the_carrier_eV": {"HSE06": 6.16, "DD-r²SCAN": 8.08, "HISS": 6.98, "r²SCAN": 5.24}, "doubts_on_the_cross_section": "In HSE06 the capture releases over three times its relaxation energy, where one vibration gives far too little, and other routes usually take over. An attractive centre often captures much faster through its hydrogen-like states.", "direct_multiphonon_cross_section_at_300_K_cm²": {"HSE06": "under 1e-24", "DD-r²SCAN": "under 1e-24", "HISS": "under 1e-24"}, "in_HSE06": {"coupling_eV_per_u½Å": 0.005, "coupling_taken_at": "As_Si–S_O(0)", "Sommerfeld_factor_at_300_K": 63.0}}, "agreement_between_methods": {"the_level_lies": {"in the gap's upper half": "HSE06, DD-r²SCAN, HISS and r²SCAN"}, "the_lower_barrier_on_the_curves_is": {"the electron's": "HSE06, DD-r²SCAN and HISS"}, "the_electron's_capture_is": {"inverted": "HSE06, DD-r²SCAN, HISS and r²SCAN"}, "the_hole's_capture_is": {"inverted": "HSE06, DD-r²SCAN, HISS and r²SCAN"}, "range_of_λ_among_the_hybrids_as_percent_of_its_mean": 6}, "atoms_in_HSE06": {"orbital_that_takes_the_carrier": "By Löwdin's projections at x = 0.4 and one k-point, which can make like atoms differ, it has 48% on S1 (mostly p), 29% on As1 (mostly s) and 14% on O3 (mostly p), and 0% on the half of the atoms that is furthest from the defect.", "bonds_and_near_distances_that_change_most_Å_from_0_to_-1": ["As1–S1 2.342 → 2.665", "Si1–S1 2.074 → 2.008", "O3–As1 1.787 → 1.852", "O2–As1 1.746 → 1.795", "O1–As1 1.742 → 1.789", "Si2–O3 1.628 → 1.596"], "columns": "atom | place at x = 0, in Å from the defect's middle | move to x = 1, in Å | moments at x = 0 and 1, in μB | Bader charges likewise", "nearest_atoms": ["As1 | 0.43 0.79 0.74 | 0.14 -0.11 -0.08 | 0.28 0.00 | 2.10 1.88", "S1 | -0.43 -0.79 -0.74 | -0.09 -0.28 -0.27 | 0.41 0.00 | -0.95 -1.34", "O1 | -0.28 2.27 0.16 | 0.04 -0.09 -0.01 | 0.02 0.00 | -1.46 -1.49", "O2 | -0.67 0.40 2.04 | 0.00 -0.17 -0.17 | 0.01 0.00 | -1.48 -1.50", "O3 | 1.74 1.48 1.75 | -0.09 0.02 0.18 | 0.17 0.00 | -1.42 -1.50", "Si1 | 1.36 -1.75 -1.17 | -0.02 -0.04 -0.08 | 0.03 0.00 | 3.24 3.21", "O4 | 0.81 -3.12 -1.79 | 0.43 -0.10 -0.22 | 0.01 0.00 | -1.68 -1.69", "Si2 | 2.74 0.61 2.70 | -0.03 0.03 0.06 | 0.01 0.00 | 3.34 3.33", "O5 | 1.62 -4.38 -3.87 | -0.12 -0.14 -0.26 | 0.00 0.00 | -1.67 -1.67"]}, "curves_in_HSE06": {"columns": "x | Q in u½Å | the cell's energy in eV above its own minimum, of As_Si–S_O(0) | of As_Si–S_O(-1). Brackets mark a point that the curve leaves out, as one charge's electrons are changing their state there or before it, and a dash one that wasn't obtained.", "points": ["-1.20 | -6.10 | 2.624 | (6.230)", "-0.92 | -4.69 | 1.430 | 4.663", "-0.64 | -3.28 | 0.637 | 3.329", "-0.36 | -1.82 | 0.177 | 2.213", "0.00 | 0.00 | 0.000 | 1.182", "0.20 | 1.02 | 0.045 | 0.759", "0.40 | 2.04 | 0.171 | 0.433", "0.60 | 3.06 | 0.364 | 0.197", "0.80 | 4.08 | 0.622 | 0.051", "1.00 | 5.09 | 0.945 | 0.000", "1.33 | 6.80 | 1.654 | 0.159", "1.64 | 8.37 | 2.524 | 0.625", "1.94 | 9.88 | (3.603) | 1.422", "2.24 | 11.40 | – | 2.621"]}, "host_crystal": {"primitive_cell_Å": ["4.9192 0.0000 0.0000", "-2.4596 4.2602 0.0000", "0.0000 0.0000 5.4160"], "supercell_matrix": [[-2, 1, 0], [-2, -3, 0], [2, 1, 2]], "nearest_image_Å": 13, "means_over_directions_in_r²SCAN": {"optical_permittivity": 2.4, "static_permittivity": 4.5, "mean_longitudinal_optical_phonon_meV": 124}, "masses_of_one_band_and_valley_in_HSE06": {"electron": {"density_of_states": 0.49, "harmonic_mean": 0.49}, "hole": {"density_of_states": 4.2, "harmonic_mean": 3.0}}}, "notes_on_the_results": {"notes_with_values_in_HSE06_unless_they_name_another_method": ["This As_Si–S_O(-1) lies 0.34 eV above the lowest that was found at that charge, and so is metastable. The level between the two charges' lowest states is at 4.30 eV from the valence band's edge.", "In As_Si–S_O(-1), S has left its site.", "A level that involves a strongly relaxed state can depend on the cell. "]}, "run_times": ["HSE06 relaxation and search for lower electronic states in our DFT code, 4 runs (144 atoms): 18 to 24 s each on one H100.", "HSE06 in our DFT code: both charges' relaxations, the points of both curves, and the searches for lower electronic states (144 atoms): 145 s on one H100.", "HSE06 relaxation of the perfect supercell, and band edges in the primitive cell, in our DFT code (144 atoms): 15 s on one H200.", "HSE06 electron–phonon couplings with the band edges in our DFT code (144 atoms): 134 s on one H100.", "DD-r²SCAN in our DFT code: both charges' relaxations, the points of both curves, and the searches for lower electronic states (144 atoms): 197 s on one H100.", "DD-r²SCAN relaxation of the perfect supercell, and band edges in the primitive cell, in our DFT code (144 atoms): 14 s on one H200.", "HISS in our DFT code: both charges' relaxations, the points of both curves, and the searches for lower electronic states (144 atoms): 194 s on one H100.", "HISS relaxation of the perfect supercell, and band edges in the primitive cell, in our DFT code (144 atoms): 24 s on one H200.", "r²SCAN in our DFT code: both charges' relaxations, the points of both curves, and the searches for lower electronic states (144 atoms): 564 s on 32 vCPUs (AMD EPYC 9755).", "r²SCAN relaxation of the perfect supercell, and band edges in the primitive cell, in our DFT code (144 atoms): 10 s on 32 vCPUs (AMD EPYC)."]}